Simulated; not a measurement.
{"formula": "La2Pt4B", "space_group": "P2_1/m", "property": "electric field gradients and quadrupole couplings", "method": {"name": "r²SCAN", "program": "dft", "known_error": "These runs use's own PAW data, which differ from the ground state's."}, "notes": ["The gradients are for atoms at rest. Vzz is the tensor's principal value of largest size. A coupling is the size of eQVzz/h, for the isotope's tabulated quadrupole moment Q (Stone, IAEA, INDC(NDS)-0833, 2021). A site's number counts its element's sites in the structure's order.", "Spin–orbit coupling is left out, which can move the gradients at and beside Pt. In our tests it moved some heavy elements' by next to nothing, and Bi's in Bi₂Se₃ by over half."], "caution": "Some of these results are doubtful; see the notes after them.", "structure": {"cell": {"a": 5.82, "b": 6.247, "c": 8.299, "beta": 109.65}, "sites": [["La", "2e", 0.2395, 0.25, 0.0863], ["La", "2e", 0.7544, 0.25, 0.5791], ["Pt", "2e", 0.1829, 0.25, 0.445], ["Pt", "2e", 0.6539, 0.25, 0.9241], ["Pt", "4f", 0.2161, 0.5323, 0.7691], ["B", "2e", 0.3539, 0.25, 0.7043]], "relaxed_in": "r²SCAN", "starting_structure": "a calculated one from the Alexandria database"}, "values": {"sites": {"La1": {"Vzz_1e21_V_per_m2": 8.03, "asymmetry": 0.86, "isotope": "139La", "quadrupole_coupling_size_MHz": 40.0, "highest_NQR_line_MHz": 7.9}, "La2": {"Vzz_1e21_V_per_m2": -7.05, "asymmetry": 0.8, "isotope": "139La", "quadrupole_coupling_size_MHz": 35.1, "highest_NQR_line_MHz": 7.01}, "Pt1": {"Vzz_1e21_V_per_m2": -28.5, "asymmetry": 0.7, "Vzz_axis": "at 27° to its shortest bond (to B)"}, "Pt2": {"Vzz_1e21_V_per_m2": -22.6, "asymmetry": 0.74, "Vzz_axis": "at 16° to its shortest bond (to B)"}, "Pt3": {"Vzz_1e21_V_per_m2": 24.4, "asymmetry": 0.97, "Vzz_axis": "at 87° to its shortest bond (to B)"}, "B": {"Vzz_1e21_V_per_m2": -0.69, "asymmetry": 0.88, "isotope": "11B", "quadrupole_coupling_size_MHz": 0.677, "highest_NQR_line_MHz": 0.38}}}, "ground_state": {"method": "r²SCAN", "program": "dft", "energy_above_hull_meV_per_atom": 16, "magnetic_order": "none"}, "notes_on_the_results": {"notes": ["By Löwdin's projections in the DFT code, Pt1's d orbitals hold 8.92 electrons, and dxy + dx²−y² − (dxz + dyz)/2 − dz² is +0.20, with z along the axis of Vzz; Pt2's d orbitals hold 8.93 electrons, and dxy + dx²−y² − (dxz + dyz)/2 − dz² is +0.23, with z along the axis of Vzz; Pt3's d orbitals hold 9.00 electrons, and dxy + dx²−y² − (dxz + dyz)/2 − dz² is −0.12, with z along the axis of Vzz. These counts move charge from anions to cations, so they compare only between sites with like neighbours, and to about 0.03 electron. A positive imbalance makes Vzz more positive, but uneven p orbitals, which aren't counted, often outweigh it.", "The gradient at Pt1, Pt2 and Pt3 is what is left of large parts that cancel.", "At La1, La2 and B, a coarser mesh of k-points may change the gradient by up to a quarter, or by 0.04 × 10²¹ V/m² where it is small.", "We haven't compared a gradient at Pt1, Pt2 and Pt3 with measurement, so the known error doesn't cover it.", "Where the asymmetry is near 1, Vzz's sign and axis say little."]}, "run_times": {"this_property": ["r²SCAN single point with electric field gradients (14 atoms, 648 k-points): 1.8 min on 16 vCPUs (Intel Xeon).", "r²SCAN single point with electric field gradients on a coarser k-mesh as a check (14 atoms, 320 k-points): 78 s on 4 vCPUs (Intel Xeon).", "r²SCAN single point (14 atoms, 320 k-points): 26 s on 16 vCPUs (AMD EPYC).", "Together these used 41 vCPU-minutes."]}}